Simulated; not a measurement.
{"formula": "CaIrBr6", "space_group": "C2/m", "property": "a calculation that gave no result", "of": {"calculation": "magnetocrystalline anisotropy", "settings": {"functional": "r2SCAN", "self-consistent": false}}, "method": {"name": "magnetocrystalline anisotropy, for the crystal as relaxed in r²SCAN+rVV10", "program": "dft"}, "notes": ["The remaining notes are on the crystal's structure and ground state.", "The ground state's two gaps alone don't show whether spin–orbit coupling has inverted the bands.", "Without a U, the gap in r²SCAN+rVV10 of a compound with moments on an open d shell can be several times too narrow.", "The magnetic orders were compared without spin–orbit coupling, which is strong on Ir, and can change which is lowest.", "r²SCAN+rVV10 can choose the wrong magnetic order, or give one to a crystal that really has none."], "caution": "The crystal's structure or ground state is in some doubt; see the notes after the results.", "structure": {"cell": {"a": 8.134, "b": 10.172, "c": 6.939, "beta": 112.14}, "sites": [["Ca", "2a", 0, 0, 0], ["Ir", "2c", 0, 0, 0.5], ["Br", "4i", 0.2705, 0, 0.4231], ["Br", "8j", 0.1321, 0.1746, 0.7681]], "relaxed_in": "r²SCAN+rVV10", "starting_structure": "a calculated one from the Alexandria database"}, "ground_state": {"method": "r²SCAN+rVV10", "program": "dft", "energy_above_hull_meV_per_atom": 96, "magnetic_order": "ferromagnetic", "kind_of_order_is_decided_in_this_method": false}, "notes_on_the_results": {"notes": ["The anisotropy is not settled, since second variation couldn't be solved, and self-consistent runs alone aren't made for an order of so low a symmetry. The finest k-mesh has 64 points, with a smearing of 0.05 eV.", "The remaining notes are on the crystal's structure and ground state.", "The magnetic order is undecided, since the lowest states are too close to rank with confidence."]}, "run_times": {"this_calculation": ["r²SCAN single point with force-theorem magnetic anisotropy, stopped by an error (8 atoms, 4×4×4 k-mesh, spin-polarised): 16 s on 16 vCPUs (AMD EPYC).", "r²SCAN single point (8 atoms, 4×4×4 k-mesh, spin-polarised): 45 s on 4 vCPUs (Intel Xeon).", "pymatgen, Ewald sums of magnetic dipoles: 1 s on 4 vCPUs (AMD EPYC).", "Together these used 7.3 vCPU-minutes."]}}